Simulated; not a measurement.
{"formula": "C18H20CoN4O6", "space_group": "P-1", "property": "phonon spectrum", "method": {"name": "harmonic phonons by finite displacements in r²SCAN+rVV10", "program": "The DFT code for the forces and phonopy 4.13 for the interpolation, with our own scripts for the force constants and sums", "known_error": "In our tests of r²SCAN on magnetic insulators, mostly with a U, the highest optical frequency at Γ, without any longitudinal shift, was typically 1% from the measured one and at worst 35% (17 crystals), and the entropy, which lacks the spins' part, up to 22% too low (4)."}, "notes": ["The force constants are from frozen waves at 8 distinct wavevectors, on a superlattice that is at least 13 Å across.", "The LO–TO splitting is from Born charges and ε∞ found by perturbation theory with PBEsol+U, on the crystal as relaxed in PBEsol+U, with a U of 3.32 eV on Co, so the longitudinal modes and the highest frequency are less sure than the rest.", "The optical frequencies at Γ are without the shift of the longitudinal modes.", "The sums over the modes are given whether or not the crystal survives to each temperature, and leave out anharmonicity, thermal expansion and the spins' part.", "An instability between the calculated wavevectors could be missed, as could a weak one to a uniform strain.", "The Debye temperature is that of a Debye spectrum with the same mean frequency, and can lie far from the usual one, which rests on the sound waves.", "The dispersion's lines are in the reciprocal axes of the conventional cell, and run from Γ up to the wave that doubles the primitive cell. A point with * is interpolated, which is least sure for the lowest branches, and can make a real mode imaginary. At ζ = 0 the longitudinal modes have their shift for that direction. Only the lowest and the highest modes are listed, and … stands for the rest.", "Wavevectors q are in the reciprocal axes of the conventional cell.", "The remaining notes are on the crystal's structure and ground state.", "Without a U, the gap in r²SCAN+rVV10 of a compound with moments on an open d shell can be several times too narrow.", "r²SCAN+rVV10 can choose the wrong magnetic order, or give one to a crystal that really has none."], "caution": "Some of these results are doubtful; see the notes after them.", "values": {"has_imaginary_modes": null, "highest_frequency_cm-1": 3544, "optical_frequencies_at_gamma_cm-1": [58, 62, 64, 84, 96, 102, 108, 114, 120, 126, 129, 144, 144, 152, 157, 160, 182, 188, 194, 196, 209, 215, 218, 242, 246, 260, 274, 286, 300, 302, 309, 343, 362, 428, 429, 444, 446, 478, 519, 556, 557, 593, 593, 599, 620, 621, 630, 636, 641, 644, 667, 710, 726, 750, 755, 761, 768, 774, 774, 779, 781, 795, 798, 815, 855, 862, 867, 870, 898, 898, 915, 929, 937, 948, 979, 981, 990, 991, 999, 1002, 1032, 1038, 1047, 1050, 1130, 1133, 1157, 1164, 1171, 1181, 1185, 1220, 1221, 1253, 1276, 1279, 1295, 1296, 1296, 1334, 1334, 1339, 1387, 1407, 1408, 1422, 1443, 1444, 1464, 1477, 1488, 1490, 1510, 1510, 1531, 1535, 1560, 1571, 1621, 1621, 1644, 1652, 1654, 1686, 2997, 3011, 3089, 3106, 3155, 3156, 3168, 3168, 3183, 3187, 3187, 3202, 3220, 3220, 3251, 3251, 3344, 3345, 3522, 3532], "highest_longitudinal_frequency_at_gamma_cm-1": 3544, "frequencies_at_zone_boundary_cm-1": {"q = (0, 1/2, 0)": [23, 38, 50, 65, 67, 76, 90, 96, 97, 100, 104, 122, 131, 132, 141, 141, 152, 158, 164, 178, 187, 193, 195, 215, 222, 233, 238, 240, 250, 258, 264, 297, 303, 334, 338, 364, 428, 430, 443, 448, 483, 517, 555, 557, 593, 593, 607, 617, 626, 628, 638, 640, 645, 663, 710, 738, 744, 755, 757, 773, 773, 776, 780, 783, 795, 796, 814, 857, 861, 867, 869, 901, 902, 905, 936, 938, 958, 975, 981, 988, 998, 998, 999, 1031, 1038, 1048, 1050, 1133, 1135, 1154, 1160, 1172, 1181, 1184, 1216, 1220, 1253, 1272, 1277, 1295, 1296, 1298, 1337, 1338, 1340, 1405, 1411, 1413, 1416, 1443, 1448, 1463, 1478, 1488, 1490, 1510, 1511, 1529, 1531, 1565, 1567, 1621, 1621, 1645, 1653, 1653, 1686, 2997, 3011, 3089, 3106, 3156, 3156, 3168, 3168, 3181, 3187, 3187, 3210, 3220, 3221, 3251, 3252, 3343, 3351, 3522, 3536], "q = (0, 0, 1/2)": [23, 40, 41, 58, 66, 77, 77, 81, 104, 107, 108, 112, 126, 136, 136, 142, 156, 163, 165, 174, 189, 192, 205, 205, 211, 218, 243, 245, 264, 272, 288, 292, 308, 310, 342, 362, 427, 433, 446, 447, 478, 520, 554, 559, 592, 592, 601, 621, 623, 628, 639, 642, 644, 667, 711, 729, 749, 758, 763, 770, 773, 774, 780, 781, 796, 797, 815, 858, 864, 868, 868, 898, 898, 912, 921, 942, 950, 981, 982, 992, 995, 996, 1000, 1031, 1036, 1047, 1051, 1130, 1133, 1159, 1162, 1172, 1183, 1184, 1219, 1223, 1253, 1276, 1281, 1293, 1295, 1299, 1334, 1334, 1339, 1391, 1407, 1409, 1418, 1444, 1450, 1463, 1477, 1489, 1491, 1510, 1511, 1532, 1532, 1564, 1574, 1621, 1621, 1644, 1653, 1653, 1687, 2997, 3011, 3089, 3106, 3156, 3156, 3168, 3168, 3184, 3187, 3187, 3202, 3220, 3220, 3251, 3251, 3348, 3354, 3522, 3533], "q = (0, 1/2, 1/2)": [31, 46, 55, 64, 73, 74, 82, 92, 103, 106, 110, 117, 123, 129, 144, 145, 156, 160, 169, 180, 183, 184, 194, 210, 220, 237, 237, 240, 253, 258, 267, 294, 306, 334, 338, 362, 429, 432, 444, 450, 484, 516, 555, 555, 592, 593, 606, 616, 625, 627, 641, 642, 647, 661, 710, 740, 744, 748, 761, 770, 773, 779, 782, 783, 793, 797, 813, 860, 864, 867, 868, 900, 901, 902, 931, 938, 957, 980, 981, 985, 995, 996, 1001, 1030, 1037, 1048, 1050, 1134, 1134, 1154, 1160, 1172, 1181, 1183, 1217, 1220, 1253, 1273, 1278, 1294, 1296, 1297, 1337, 1338, 1340, 1394, 1410, 1412, 1418, 1444, 1449, 1465, 1477, 1486, 1490, 1510, 1511, 1531, 1532, 1567, 1568, 1621, 1621, 1645, 1653, 1655, 1686, 2997, 3011, 3089, 3106, 3156, 3156, 3168, 3168, 3183, 3187, 3187, 3213, 3220, 3221, 3251, 3252, 3346, 3347, 3521, 3537], "q = (1/2, 0, 0)": [39, 53, 60, 62, 69, 80, 88, 96, 100, 104, 117, 119, 130, 131, 136, 146, 150, 159, 175, 184, 186, 189, 196, 207, 220, 233, 240, 250, 251, 260, 264, 302, 303, 321, 330, 372, 428, 431, 445, 446, 483, 517, 555, 559, 589, 596, 602, 622, 625, 630, 635, 641, 643, 665, 717, 723, 750, 758, 762, 774, 777, 780, 780, 782, 797, 798, 815, 858, 863, 867, 872, 898, 898, 912, 931, 936, 950, 977, 981, 990, 992, 998, 1004, 1030, 1038, 1048, 1051, 1130, 1131, 1159, 1161, 1171, 1183, 1185, 1219, 1222, 1253, 1277, 1278, 1292, 1295, 1299, 1334, 1334, 1339, 1388, 1407, 1408, 1420, 1444, 1445, 1463, 1478, 1487, 1492, 1509, 1510, 1532, 1534, 1572, 1578, 1621, 1621, 1645, 1652, 1654, 1689, 2997, 3011, 3089, 3106, 3156, 3156, 3168, 3168, 3186, 3187, 3187, 3200, 3220, 3220, 3251, 3251, 3344, 3347, 3524, 3538], "q = (1/2, 0, 1/2)": [45, 52, 56, 72, 76, 79, 82, 87, 98, 107, 114, 114, 123, 131, 135, 157, 159, 162, 168, 171, 188, 191, 196, 209, 210, 234, 242, 246, 257, 264, 264, 295, 308, 321, 328, 372, 430, 431, 445, 447, 484, 517, 555, 557, 590, 593, 604, 620, 622, 635, 637, 642, 642, 664, 718, 727, 750, 759, 761, 774, 779, 779, 784, 786, 795, 798, 815, 858, 863, 868, 870, 898, 898, 907, 926, 941, 952, 981, 982, 990, 993, 998, 999, 1030, 1037, 1047, 1051, 1129, 1133, 1160, 1160, 1173, 1181, 1185, 1219, 1223, 1253, 1277, 1279, 1294, 1294, 1299, 1334, 1334, 1339, 1387, 1406, 1409, 1420, 1444, 1448, 1464, 1477, 1490, 1490, 1508, 1511, 1532, 1532, 1580, 1585, 1621, 1621, 1645, 1652, 1654, 1689, 2997, 3011, 3089, 3106, 3155, 3156, 3168, 3168, 3186, 3187, 3187, 3204, 3220, 3220, 3251, 3251, 3346, 3346, 3524, 3538], "q = (1/2, 1/2, 1/2)": [47, 56, 58, 64, 65, 76, 87, 88, 104, 105, 113, 114, 116, 122, 131, 143, 148, 167, 178, 178, 187, 191, 199, 207, 216, 218, 238, 242, 258, 266, 286, 296, 306, 324, 330, 366, 429, 432, 444, 449, 478, 519, 555, 556, 591, 593, 615, 615, 624, 632, 637, 642, 642, 664, 718, 739, 744, 753, 755, 773, 775, 781, 782, 785, 796, 796, 815, 860, 865, 868, 869, 900, 901, 904, 932, 940, 954, 980, 980, 989, 994, 998, 1000, 1030, 1036, 1047, 1050, 1133, 1135, 1156, 1157, 1172, 1180, 1183, 1218, 1220, 1253, 1273, 1278, 1293, 1296, 1298, 1337, 1339, 1340, 1396, 1411, 1412, 1416, 1445, 1446, 1464, 1478, 1486, 1490, 1509, 1511, 1530, 1531, 1572, 1578, 1621, 1621, 1644, 1653, 1654, 1689, 2997, 3011, 3089, 3106, 3155, 3156, 3168, 3168, 3184, 3187, 3187, 3205, 3220, 3220, 3251, 3251, 3343, 3348, 3523, 3542], "q = (1/2, 1/2, 0)": [52, 55, 59, 68, 70, 73, 89, 96, 100, 101, 116, 118, 125, 128, 134, 142, 157, 165, 169, 180, 187, 190, 195, 198, 212, 228, 236, 242, 259, 261, 284, 302, 304, 324, 329, 367, 429, 430, 443, 449, 478, 519, 556, 556, 590, 595, 614, 614, 626, 628, 636, 641, 643, 664, 714, 735, 744, 758, 758, 770, 777, 778, 781, 784, 796, 798, 815, 855, 866, 867, 867, 901, 901, 909, 935, 937, 956, 978, 980, 988, 993, 997, 1001, 1031, 1039, 1048, 1050, 1132, 1136, 1156, 1156, 1173, 1181, 1184, 1217, 1220, 1253, 1272, 1278, 1294, 1294, 1298, 1337, 1339, 1339, 1395, 1411, 1412, 1415, 1442, 1448, 1464, 1478, 1487, 1489, 1510, 1510, 1530, 1530, 1573, 1573, 1621, 1621, 1645, 1653, 1654, 1688, 2997, 3011, 3089, 3106, 3156, 3156, 3168, 3168, 3183, 3187, 3187, 3202, 3220, 3220, 3251, 3251, 3344, 3346, 3522, 3543]}, "dispersion_cm-1": {"(ζ, 0, 0)": {"ζ = 0": [0, 0, 0, 59, 62, 64, 84, 96, 102, 108, 114, 120, 127, 129, 144, 144, 152, "…", 3251, 3251, 3345, 3347, 3522, 3538], "ζ = 1/4*": [22, 36, 50, 53, 68, 75, 87, 93, 100, 106, 114, 122, 127, 130, 138, "…", 3251, 3345, 3347, 3523, 3538], "ζ = 1/2": [39, 53, 60, 62, 69, 80, 87, 96, 100, 104, 117, 119, 130, 131, 136, "…", 3251, 3344, 3347, 3524, 3538]}, "(0, ζ, 0)": {"ζ = 0": [0, 0, 0, 59, 62, 64, 84, 96, 102, 108, 114, 120, 127, 129, 144, 144, 152, "…", 3251, 3345, 3351, 3522, 3535], "ζ = 1/4*": [15, 26, 46, 60, 64, 71, 79, 96, 100, 105, 109, 118, 131, 132, 141, "…", 3251, 3344, 3351, 3522, 3535], "ζ = 1/2": [23, 38, 50, 65, 67, 76, 90, 96, 97, 100, 104, 122, 131, 132, 141, "…", 3251, 3343, 3351, 3522, 3536]}, "(0, 0, ζ)": {"ζ = 0": [0, 0, 0, 58, 62, 64, 84, 96, 102, 108, 114, 120, 128, 129, 144, 144, 152, "…", 3251, 3251, 3345, 3361, 3522, 3533], "ζ = 1/4*": [14, 25, 49, 58, 61, 65, 80, 90, 94, 110, 113, 115, 126, 134, 143, "…", 3251, 3251, 3346, 3358, 3522, 3533], "ζ = 1/2": [23, 40, 41, 58, 66, 77, 77, 81, 104, 107, 108, 112, 126, 136, 136, "…", 3251, 3251, 3348, 3354, 3522, 3533]}}, "density_of_states": {"bin_width_cm-1": 200, "percent_of_modes": [16, 9, 7, 14, 11, 8, 8, 10, 4, 0, 0, 0, 0, 0, 1, 7, 5, 1]}, "mean_frequency_cm-1": 1127, "mean_frequency_by_element_cm-1": {"N": 763, "H": 1672, "Co": 207, "C": 874, "O": 462}, "debye_temperature_of_the_mean_frequency_K": 2161, "widest_gap_cm-1": 1308, "branch_groups": [{"branches": 35, "range_cm-1": [0, 343], "kinetic_energy_percent": {"C": 39, "O": 33, "N": 11}}, {"branches": 1, "range_cm-1": [362, 372], "kinetic_energy_percent": {"O": 67, "Co": 22}}, {"branches": 2, "range_cm-1": [427, 433], "kinetic_energy_percent": {"C": 68, "H": 30}}, {"branches": 2, "range_cm-1": [443, 450], "kinetic_energy_percent": {"C": 59, "N": 24, "H": 16}}, {"branches": 1, "range_cm-1": [478, 484], "kinetic_energy_percent": {"O": 66, "H": 19, "C": 14}}, {"branches": 1, "range_cm-1": [516, 520], "kinetic_energy_percent": {"O": 49, "H": 26, "C": 24}}, {"branches": 2, "range_cm-1": [554, 559], "kinetic_energy_percent": {"C": 76, "N": 17}}, {"branches": 9, "range_cm-1": [589, 647], "kinetic_energy_percent": {"C": 45, "H": 34, "N": 17}}, {"branches": 1, "range_cm-1": [661, 675], "kinetic_energy_percent": {"O": 56, "C": 31, "H": 13}}, {"branches": 12, "range_cm-1": [710, 799], "kinetic_energy_percent": {"H": 51, "C": 39}}, {"branches": 1, "range_cm-1": [813, 816], "kinetic_energy_percent": {"H": 61, "C": 33}}, {"branches": 4, "range_cm-1": [855, 872], "kinetic_energy_percent": {"H": 67, "C": 30}}, {"branches": 5, "range_cm-1": [898, 942], "kinetic_energy_percent": {"H": 42, "C": 40, "N": 12}}, {"branches": 1, "range_cm-1": [948, 958], "kinetic_energy_percent": {"H": 60, "C": 31}}, {"branches": 6, "range_cm-1": [975, 1004], "kinetic_energy_percent": {"H": 46, "C": 24, "N": 20}}, {"branches": 2, "range_cm-1": [1030, 1039], "kinetic_energy_percent": {"C": 55, "H": 44}}, {"branches": 2, "range_cm-1": [1047, 1051], "kinetic_energy_percent": {"C": 61, "H": 34}}, {"branches": 2, "range_cm-1": [1129, 1136], "kinetic_energy_percent": {"H": 57, "C": 38}}, {"branches": 2, "range_cm-1": [1154, 1164], "kinetic_energy_percent": {"H": 71, "C": 18, "N": 11}}, {"branches": 1, "range_cm-1": [1171, 1173], "kinetic_energy_percent": {"H": 82, "C": 12}}, {"branches": 2, "range_cm-1": [1180, 1185], "kinetic_energy_percent": {"H": 83, "C": 14}}, {"branches": 2, "range_cm-1": [1216, 1223], "kinetic_energy_percent": {"C": 47, "H": 38, "N": 15}}, {"branches": 1, "range_cm-1": [1253, 1253], "kinetic_energy_percent": {"H": 72, "C": 25}}, {"branches": 2, "range_cm-1": [1272, 1281], "kinetic_energy_percent": {"H": 52, "C": 27, "N": 21}}, {"branches": 3, "range_cm-1": [1292, 1299], "kinetic_energy_percent": {"C": 45, "H": 43, "N": 12}}, {"branches": 3, "range_cm-1": [1334, 1340], "kinetic_energy_percent": {"H": 49, "C": 35, "N": 14}}, {"branches": 4, "range_cm-1": [1387, 1422], "kinetic_energy_percent": {"C": 75, "O": 14}}, {"branches": 2, "range_cm-1": [1442, 1450], "kinetic_energy_percent": {"C": 41, "H": 40, "N": 17}}, {"branches": 1, "range_cm-1": [1463, 1465], "kinetic_energy_percent": {"H": 83, "C": 15}}, {"branches": 1, "range_cm-1": [1477, 1478], "kinetic_energy_percent": {"H": 89, "C": 10}}, {"branches": 2, "range_cm-1": [1486, 1492], "kinetic_energy_percent": {"C": 58, "H": 35}}, {"branches": 2, "range_cm-1": [1508, 1511], "kinetic_energy_percent": {"C": 58, "N": 23, "H": 19}}, {"branches": 2, "range_cm-1": [1529, 1535], "kinetic_energy_percent": {"C": 54, "H": 37}}, {"branches": 2, "range_cm-1": [1560, 1590], "kinetic_energy_percent": {"C": 66, "O": 25}}, {"branches": 2, "range_cm-1": [1620, 1621], "kinetic_energy_percent": {"C": 88}}, {"branches": 3, "range_cm-1": [1644, 1655], "kinetic_energy_percent": {"C": 60, "H": 36}}, {"branches": 1, "range_cm-1": [1686, 1689], "kinetic_energy_percent": {"H": 91}}, {"branches": 1, "range_cm-1": [2997, 2997], "kinetic_energy_percent": {"H": 94}}, {"branches": 1, "range_cm-1": [3011, 3011], "kinetic_energy_percent": {"H": 94}}, {"branches": 1, "range_cm-1": [3089, 3089], "kinetic_energy_percent": {"H": 91}}, {"branches": 1, "range_cm-1": [3106, 3106], "kinetic_energy_percent": {"H": 91}}, {"branches": 2, "range_cm-1": [3155, 3156], "kinetic_energy_percent": {"H": 92}}, {"branches": 2, "range_cm-1": [3168, 3168], "kinetic_energy_percent": {"H": 92}}, {"branches": 3, "range_cm-1": [3181, 3187], "kinetic_energy_percent": {"H": 92}}, {"branches": 3, "range_cm-1": [3200, 3223], "kinetic_energy_percent": {"H": 92}}, {"branches": 2, "range_cm-1": [3251, 3252], "kinetic_energy_percent": {"H": 91}}, {"branches": 2, "range_cm-1": [3343, 3363], "kinetic_energy_percent": {"H": 92}}, {"branches": 1, "range_cm-1": [3521, 3524], "kinetic_energy_percent": {"H": 94}}, {"branches": 1, "range_cm-1": [3532, 3544], "kinetic_energy_percent": {"H": 94}}], "zero_point_energy_meV_per_atom": 209.5, "vibrational_free_energy_meV_per_atom": {"50 K": 209, "100 K": 208, "200 K": 203, "298 K": 195, "600 K": 151, "1000 K": 55}, "vibrational_entropy_J_per_K_mol_atoms": {"50 K": 1.0, "100 K": 3.0, "200 K": 6.5, "298 K": 9.7, "600 K": 18.4, "1000 K": 27.4}, "isochoric_heat_capacity_J_per_K_mol_atoms": {"50 K": 1.8, "100 K": 3.8, "200 K": 6.7, "298 K": 9.3, "600 K": 15.5, "1000 K": 19.5}, "isochoric_specific_heat_at_298_K_J_per_g_K": 1.02, "mean_on_site_force_constant_N_per_m": {"N": 741, "H": 235, "Co": 191, "C": 811, "O": 452}, "rms_displacement_along_one_axis_at_298_K_Å": null, "rms_displacement_along_one_axis_at_0_K_Å": null, "rms_displacement_by_axis_at_298_K_Å": null}, "structure": {"cell": {"a": 6.878, "b": 8.55, "c": 8.764, "alpha": 101.4, "beta": 113.14, "gamma": 103.94}, "sites": [["N", "2i", 0.1297, 0.9864, 0.2542], ["N", "2i", 0.2664, 0.0654, 0.5445], ["H", "2i", 0.0682, 0.6479, 0.0715], ["H", "2i", 0.1678, 0.4479, 0.2355], ["H", "2i", 0.1806, 0.2349, 0.4011], ["H", "2i", 0.2781, 0.9775, 0.9033], ["H", "2i", 0.3231, 0.5389, 0.5578], ["H", "2i", 0.3142, 0.8452, 1.0019], ["H", "2i", 0.3213, 0.1374, 0.6714], ["H", "2i", 0.3015, 0.5189, 0.8538], ["H", "2i", 0.3829, 0.8296, 0.7271], ["H", "2i", 0.4781, 0.5395, 0.1698], ["Co", "1a", 0, 0, 0], ["C", "2i", 0.1348, 0.6863, 0.2129], ["C", "2i", 0.1668, 0.8498, 0.3082], ["C", "2i", 0.1901, 0.5758, 0.3056], ["C", "2i", 0.1911, 0.1107, 0.3988], ["C", "2i", 0.2537, 0.8987, 0.4922], ["C", "2i", 0.2775, 0.6271, 0.489], ["C", "2i", 0.3116, 0.7895, 0.5857], ["C", "2i", 0.3798, 0.2798, 0.0179], ["C", "2i", 0.4802, 0.5332, 0.9222], ["O", "2i", 0.1961, 0.8776, 0.9235], ["O", "2i", 0.2492, 0.2369, 0.0818], ["O", "2i", 0.4052, 0.1758, 0.9074]], "relaxed_in": "r²SCAN+rVV10", "starting_structure": "a measured one from the Crystallography Open Database"}, "ground_state": {"method": "r²SCAN+rVV10", "program": "dft", "energy_above_hull_meV_per_atom": 137, "magnetic_order": "ferromagnetic", "kind_of_order_is_decided_in_this_method": false}, "notes_on_the_results": {"notes": ["The mode of 23 cm⁻¹ at q = (0, 0, 1/2) is within the calculation's noise of zero, and so might be imaginary.", "The zone's boundary is listed only where a wave doubles the cell. The softest mode there has 36% of its kinetic energy on C, 26% on O, 17% on Co and 16% on N. H moves furthest.", "A mode at Γ or on the zone's boundary is too soft, beside the calculation's noise, to be sure of its frequency or that it's real, so the displacements are unsettled and may be far off, and the sums at 50 to 200 K are less sure than the rest.", "The forces are those of its calculated ferromagnetic order at 0 K.", "The remaining notes are on the crystal's structure and ground state.", "The magnetic order is undecided, since the lowest states are too close to rank with confidence."]}, "run_times": {"this_property": ["r²SCAN+rVV10 single point, 676 runs (spin-polarised): from 63 s (49 atoms, 64 k-points) to 6.0 min (98 atoms, 32 k-points) on 16 vCPUs, summing to 30 h.", "PBEsol+U single point, 2 runs (49 atoms, 36 k-points, spin-polarised): 17 to 22 s each on 16 vCPUs (Intel Xeon).", "PBEsol+U search for the lowest filling of the orbitals (49 atoms, 8 k-points, spin-polarised, light settings): 65 s on 4 vCPUs (Intel Xeon).", "PBEsol+U relaxation, 2 runs (49 atoms, spin-polarised): 54 s (96 k-points, 2 steps) and 84 s (36 k-points, 14 steps) on 16 vCPUs (Intel Xeon).", "PBEsol+U single point with band energies, 3 runs (49 atoms, 96 k-points, spin-polarised): from 41 s (bands at 30 k-points) to 56 s (bands at 88 k-points) on 16 vCPUs (Intel Xeon), summing to 2.5 min.", "PBEsol+U DFPT permittivity and Born charges with their ground state (49 atoms, 24 k-points, further k-points of its own for the field's response, spin-polarised): 5.3 min on 16 vCPUs (Intel Xeon).", "phonopy, phonon spectrum and thermal properties from given force constants (49 atoms): 23 s on 4 vCPUs (AMD EPYC).", "phonopy, phonon density of states from given force constants (49 atoms): 7 s on 4 vCPUs (AMD EPYC).", "phonopy, phonon dispersion from given force constants (49 atoms): 2 s on 4 vCPUs (AMD EPYC).", "Together these used 485 vCPU-hours."]}}